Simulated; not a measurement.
{"formula": "Cu2ScInO4", "space_group": "P-3m1", "property": "point defect", "of": {"defect": "Cu vacancy"}, "method": {"name": "r²SCAN supercell at one k-point, searched from several starting structures in PBEsol, corrected for its size, and set against HSE06's band edges", "program": "VASP 6.6.1, with our DFT code for the band edges and the permittivity, and pydefect 0.10.1 for the correction"}, "notes": ["Charges from +1 to −1 were calculated, in a supercell of 72 atoms whose images lie 9.8 Å apart. There, at one mean-value k-point, away from Γ, VASP relaxed nine defect structures with PBEsol, and then, with r²SCAN, the best at each charge that the defect held. A relaxation stops, often at its first step in the second functional, once it is predicted to gain under 4 meV more in the first or 8 meV in the second, and that gain is counted. One that runs out of steps may have up to 50 meV left. The size correction (after Kumagai and Oba) uses a static permittivity of 7.3 to 12.2 by axis.", "The remaining notes are on the crystal's structure and ground state.", "r²SCAN binds monovalent Cu in oxides too weakly against divalent Cu and the metal, by about 0.1 eV for each Cu atom in our test against measurement. So it makes Cu₂O unstable against CuO and Cu, though the real one is stable.", "r²SCAN puts Cu's and Ag's filled d levels too high, so such a compound's gap is typically 0.8 to 1.5 eV too narrow, and can close."], "caution": "Some of these results are doubtful; see the notes after them.", "structure": {"cell": {"a": 3.26, "c": 11.46}, "sites": [["Cu", "2d", "1/3", "2/3", 0.2455], ["Sc", "1a", 0, 0, 0], ["In", "1b", 0, 0, 0.5], ["O", "2d", "1/3", "2/3", 0.0871], ["O", "2d", "1/3", "2/3", 0.4056]], "relaxed_in": "r²SCAN", "starting_structure": "a calculated one from the Open Quantum Materials Database"}, "values": {"host_band_gap_eV": 2.11, "stable_charges": [0, -1], "transition_levels": [{"charges": "0/-1", "above_valence_band_eV": 0.05, "below_conduction_band_eV": 2.06, "kind": "probably a shallow acceptor"}], "formation_energy_with_fermi_level_at_valence_band_top_eV": {"0": 2.03, "-1": 2.08}, "formation_energy_with_fermi_level_in_mid_gap_eV": 1.02, "growth_for_these_energies": {"favours_the_defect": "most", "chemical_potentials_from_elements_at_0_K_eV": {"Cu": 0.0}, "in_equilibrium_with": ["the phases into which the crystal would decompose, in its place", "elemental Cu"]}, "unpaired_electrons": {"0": 1, "-1": 0}}, "ground_state": {"method": "r²SCAN", "program": "our DFT code", "energy_above_hull_meV_per_atom": 19, "magnetic_order": "none"}, "notes_on_the_results": {"notes": ["Aligned by the mean electrostatic potential, HSE06's valence-band top lies 0.74 eV below r²SCAN's, and its conduction-band bottom 0.28 eV above r²SCAN's, whose gap is 1.09 eV with the supercell's settings. Unless it is said below, a deep level stays put while those edges move, so its depth changes by that edge's shift.", "At a charge of 0 the hole has a wide orbital made of the band's own states, so that hole's energy is counted from the valence-band top, and moves with it from r²SCAN to HSE06.", "At a charge of −1, its 2 nearest O (at first 1.82 Å away) move about 0.05 Å outwards. At a charge of 0, with one unpaired electron, its 2 nearest O (at first 1.82 Å away) move about 0.05 Å outwards.", "These energies put the crystal 19 meV per atom above its competing phases of other formulas, which is within the functional's error, so it is taken as level with them, which narrows the chemical potentials' range or fixes them.", "These numbers aren't settled, and are only for information. With the Fermi level at the valence-band top, the formation energy came out at 6.47 eV at a charge of +1.", "O₂ is taken as no richer than at 1000 K and 1 bar, and all else is at 0 K. With the Fermi level less than 0.03 eV below the conduction-band bottom its energy is below zero, so it would form until it had pushed the Fermi level back.", "The level (0/−1) is probably shallow, since nearly all of its depth is the correction for the cell's size."], "on_the_method": {"known_error": "This sort of defect wasn't checked systematically, but donors' levels deeper than 0.1 eV were 0.4 eV from measured ones on average, and anion vacancies' 0.6 eV; formation energies were 0.5 eV off for Schottky and Frenkel pairs, nearly all in halides, and a like calculation of neutral oxygen vacancies was 0.8 eV off."}}, "run_times": {"this_property": ["Our DFT code, r²SCAN single point (8 atoms, 98 k-points): 5 s on 4 vCPUs (Intel Xeon).", "Our DFT code, HSE06 single point with band energies (8 atoms, 192 k-points, bands at 4 k-points): 53 s on 16 vCPUs (Intel Xeon).", "Our DFT code, r²SCAN single point with band energies (8 atoms, 225 k-points, bands at 4 k-points): 4 s on 4 vCPUs (Intel Xeon).", "Our DFT code, r²SCAN DFPT Γ-point phonons, permittivity and Born charges with their ground state (8 atoms, 192 k-points, further k-points of its own for the field's response): 23 s on 16 vCPUs (AMD EPYC).", "pydefect, finite-size charge corrections, 9 runs: 2 to 3 s each on 4 vCPUs, summing to 19 s.", "Its runs, timed or not, include those on the perfect crystal, and any on an element, but not those behind its hull of competing phases."]}}